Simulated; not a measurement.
{"material": "Pt₃Sn(111) on Li₂O(111) (antifluorite structure)", "family": "metal films on oxides and halides", "design": {"metal": "Pt3Sn(111)", "substrate": "Li2O(111)"}, "interface": "Pt₃Sn(111) on Li₂O(111) (antifluorite structure)", "metal_structure": "L1₂", "model": "A clean film on a clean face, at 0 K. It is strained to a common cell with at least six of its atoms to a layer, and never to a smaller one or a multiple of that, even where the two lattices match, so it usually meets the face at many different sites. The work of adhesion is the work to part them, or twice the metal's surface energy if that is less. The contact angle follows from it by the Young–Dupré equation.", "method": "r²SCAN+rVV10 with PAW at 450 eV, in the DFT code. The learned potential PET-MAD searched for the face's reconstruction and the film's placing, and DFT relaxed the lowest that it found, with the ceramic's lower half held and the film's outer layers rigid. There is no dipole correction. Each material's crystal and surface energy, and an insulator's band edges, were calculated once beforehand, and aren't among this design's timed runs.", "check_against_measurements": {"summary": "The work of adhesion was compared with published wetting, mostly read at second hand (Harding 1970, Ogino 1973, Li 1992, Gladkikh 2015, and others). Nearly all is of liquid drops, whose works were divided by 0.78, the median ratio of the liquids' measured tensions to the calculated surface energies. On 46 pairs, changes were 0.73 J/m² off, against 0.84 for predicting none, but changes of substrate alone were no better than predicting none, and Fe, Co and Ni on silica came out about 1 J/m² too low. So the least change is supported only for a change of metal. A single contact angle, fitted to all pairs, does better, at 0.60. Pairs that reacted in the laboratory were left out, though some are allowed here, such as Ti on MgO. The angle was not scored, and the height and the barrier are unchecked. Three pairs that were found later, on Y₂O₃ and BaTiO₃, were missed by 0.4 to 0.6 J/m², and leave those figures nearly as they are. Only 16 of the listed crystals were compared, so the rest are unchecked, as are films of Sb, Bi and compounds.", "properties": {"work of adhesion": {"bar": "missed, with an error in a change of 0.73 J/m² where at most 0.45 was allowed, and 73% of signs right where 80% were needed", "least_change_taken_as_resolved": "0.8 J/m²"}}, "failed": {"a work of adhesion's change between two substrates": "an error in a change of 0.68 J/m², against a bar of 0.45 and 0.60 for predicting no change"}}, "known_limit": "The work to part is the strained film's, while the metal's surface energy is the unstrained one. The contact angle, the cap on the work of adhesion and any interface energy therefore mix the two, and may be biased where the strain changes the film's area by over 5%, as it does in this cell. The size of that bias wasn't calculated.", "warnings": ["The film is perfectly ordered, and none of its elements is let gather at a face. Its contact angle is only formal."], "caution": "Some of these results are doubtful; see the notes after them.", "work_of_adhesion_J_per_m2": 0.72, "work_to_part_J_per_m2": 0.72, "work_to_part_before_sides_relax_J_per_m2": 1.0, "work_to_part_by_PET_MAD_J_per_m2": 0.41, "given_back_as_sides_relax_J_per_m2": {"film": 0.08, "ceramic": 0.2}, "contact_angle_degrees": 125, "metal_surface_energy_J_per_m2": 1.71, "ceramic_surface_energy_mean_of_both_faces_J_per_m2": 0.76, "first_layer_above_highest_ceramic_atom_angstrom": 2.37, "first_layer_to_nearest_ceramic_atom": {"Pt–Li": {"least_angstrom": 2.68, "mean_angstrom": 2.8, "film_atoms": 12, "film_atoms_near_the_least": 12, "near_means_within_angstrom": 0.35}, "Pt–O": {"least_angstrom": 3.09, "mean_angstrom": 3.51, "film_atoms": 12, "film_atoms_near_the_least": 3, "near_means_within_angstrom": 0.35}, "Sn–Li": {"least_angstrom": 2.73, "mean_angstrom": 2.86, "film_atoms": 4, "film_atoms_near_the_least": 4, "near_means_within_angstrom": 0.35}, "Sn–O": {"least_angstrom": 2.13, "mean_angstrom": 3.1, "film_atoms": 4, "film_atoms_near_the_least": 1, "near_means_within_angstrom": 0.35}}, "in_the_top_angstrom_of_a_cell_of_the_bare_face": "1 Li and 1 O", "area_angstrom2": 117.1, "film_principal_strains": [0.0256, 0.0256], "angle_as_laid_between_film_shortest_in_plane_bond_and_face_shortest_repeat_degrees": 13.9, "k_mesh": [3, 3, 1], "electron_barrier_with_HSE06_edges_eV": 5.12, "ceramic_HSE06_gap_on_its_mesh_eV": 6.67, "barrier_range_over_the_middle_atoms_eV": 0.72, "barrier_definition": "The bulk's HSE06 conduction edge, lined up on the electrostatic potential at the slab's middle atoms, less the slab's r²SCAN+rVV10 Fermi level. The range is the span of those atoms' line-ups. That span is between single sites of a thin, relaxed slab, and isn't the mean's error. In 173 test designs the innermost atoms alone moved the mean by at most about 0.25 eV.", "bulk_HSE06_and_r2SCAN_edges_seconds_on_16_CPUs": 6, "crystals": ["Pt₃Sn is indexed in Pm-3m, with a = 4.010 Å, as DFT relaxed it. It started from the Crystallography Open Database's entry 1523555, which PET-MAD relaxed first."], "structure_relaxed_by_PET_MAD": {"cell_angstrom": [[-3.226, 11.174, 0.0], [-8.064, -8.381, 0.0], [0.0, 0.0, 29.695]], "elements": ["Li", "Li", "Li", "Li", "Li", "Li", "Li", "Li", "Li", "Li", "Li", "Li", "Li", "O", "O", "O", "O", "O", "O", "O", "O", "O", "O", "O", "O", "O", "Li", "Li", "Li", "Li", "Li", "Li", "Li", "Li", "Li", "Li", "Li", "Li", "Li", "Li", "Li", "Li", "Li", "Li", "Li", "Li", "Li", "Li", "Li", "Li", "Li", "Li", "O", "O", "O", "O", "O", "O", "O", "O", "O", "O", "O", "O", "O", "Li", "Li", "Li", "Li", "Li", "Li", "Li", "Li", "Li", "Li", "Li", "Li", "Li", "Li", "Li", "Li", "Li", "Li", "Li", "Li", "Li", "Li", "Li", "Li", "Li", "Li", "O", "O", "O", "O", "O", "O", "O", "O", "O", "O", "O", "O", "O", "Li", "Li", "Li", "Li", "Li", "Li", "Li", "Li", "Li", "Li", "Li", "Li", "Li", "Li", "Li", "Li", "Li", "Li", "Li", "Li", "Li", "Li", "Li", "Li", "Li", "Li", "O", "O", "O", "O", "O", "O", "O", "O", "O", "O", "O", "O", "O", "Li", "Li", "Li", "Li", "Li", "Li", "Li", "Li", "Li", "Li", "Li", "Li", "Li", "Pt", "Pt", "Pt", "Pt", "Pt", "Pt", "Pt", "Pt", "Pt", "Pt", "Pt", "Pt", "Sn", "Sn", "Sn", "Sn", "Pt", "Pt", "Pt", "Pt", "Pt", "Pt", "Pt", "Pt", "Pt", "Pt", "Pt", "Pt", "Sn", "Sn", "Sn", "Sn", "Pt", "Pt", "Pt", "Pt", "Pt", "Pt", "Pt", "Pt", "Pt", "Pt", "Pt", "Pt", "Sn", "Sn", "Sn", "Sn", "Pt", "Pt", "Pt", "Pt", "Pt", "Pt", "Pt", "Pt", "Pt", "Pt", "Pt", "Pt", "Sn", "Sn", "Sn", "Sn"], "positions_angstrom": [[-6.456, 1.859, 5.5], [-4.844, 4.652, 5.5], [-3.231, 7.446, 5.5], [-9.682, 1.859, 5.5], [-4.844, -0.935, 5.5], [-3.231, 1.859, 5.5], [-1.618, 4.652, 5.5], [-8.069, -0.935, 5.5], [-6.456, 7.446, 5.5], [-1.618, -0.935, 5.5], [-8.069, -6.522, 5.5], [-6.456, -3.728, 5.5], [-8.069, 4.652, 5.5], [-8.068, 0.928, 6.133], [-6.455, 3.721, 6.133], [-4.842, 6.515, 6.133], [-3.229, 9.308, 6.133], [-6.455, -1.866, 6.133], [-4.842, 0.928, 6.133], [-3.229, 3.721, 6.133], [-9.681, -1.866, 6.133], [-4.842, -4.659, 6.133], [-3.229, -1.866, 6.133], [-1.616, 0.928, 6.133], [-8.068, -4.659, 6.133], [-9.681, 3.721, 6.133], [-9.682, -0.002, 6.797], [-8.069, 2.791, 6.797], [-6.456, 5.585, 6.797], [-4.843, 8.378, 6.797], [-8.069, -2.796, 6.797], [-6.456, -0.002, 6.797], [-4.843, 2.791, 6.797], [-3.23, 5.585, 6.797], [-6.456, -5.589, 6.797], [-4.843, -2.796, 6.797], [-3.23, -0.002, 6.797], [-1.618, 2.791, 6.797], [-0.005, -0.002, 6.797], [-8.065, 0.929, 8.118], [-6.452, 3.723, 8.118], [-4.839, 6.516, 8.118], [-3.226, 9.31, 8.118], [-6.452, -1.864, 8.118], [-4.839, 0.929, 8.118], [-3.226, 3.723, 8.118], [-9.677, -1.864, 8.118], [-4.839, -4.658, 8.118], [-3.226, -1.864, 8.118], [-1.613, 0.929, 8.118], [-8.065, -4.658, 8.118], [-9.677, 3.723, 8.118], [-9.675, 0.0, 8.782], [-8.062, 2.794, 8.782], [-6.45, 5.588, 8.782], [-4.837, 8.381, 8.782], [-8.062, -2.793, 8.782], [-6.45, 0.0, 8.782], [-4.837, 2.794, 8.782], [-3.224, 5.588, 8.782], [-6.45, -5.587, 8.782], [-4.837, -2.793, 8.782], [-3.224, 0.0, 8.782], [-1.611, 2.794, 8.782], [-11.288, 2.794, 8.782], [-6.452, 1.862, 9.442], [-4.839, 4.656, 9.442], [-3.226, 7.45, 9.442], [-9.677, 1.862, 9.442], [-4.839, -0.931, 9.442], [-3.226, 1.862, 9.442], [-1.613, 4.656, 9.442], [-8.064, -0.931, 9.442], [-6.451, 7.45, 9.442], [-1.613, -0.931, 9.442], [-8.064, -6.518, 9.442], [-6.452, -3.725, 9.442], [-8.064, 4.656, 9.442], [-9.676, -0.002, 10.762], [-8.068, 2.795, 10.77], [-6.451, 5.583, 10.769], [-4.839, 8.381, 10.763], [-8.061, -2.794, 10.767], [-6.448, 0.003, 10.768], [-4.839, 2.794, 10.769], [-3.223, 5.59, 10.77], [-6.452, -5.584, 10.768], [-4.839, -2.796, 10.767], [-3.223, -0.004, 10.77], [-1.616, 2.796, 10.769], [0.002, 0.003, 10.764], [-6.453, 1.858, 11.414], [-4.839, 4.662, 11.416], [-3.217, 7.448, 11.414], [-9.676, 1.869, 11.415], [-4.829, -0.935, 11.418], [-3.217, 1.864, 11.415], [-1.61, 4.664, 11.42], [-8.061, -0.93, 11.417], [-6.447, 7.448, 11.418], [-1.613, -0.934, 11.413], [-8.063, -6.517, 11.419], [-6.448, -3.724, 11.413], [-8.069, 4.654, 11.421], [-8.075, 0.92, 12.083], [-6.455, 3.719, 12.092], [-4.843, 6.532, 12.084], [-3.224, 9.313, 12.072], [-6.447, -1.849, 12.089], [-4.83, 0.933, 12.089], [-3.234, 3.73, 12.091], [-9.656, -1.857, 12.089], [-4.828, -4.664, 12.092], [-3.228, -1.883, 12.091], [-1.6, 0.931, 12.085], [-8.075, -4.658, 12.091], [-9.691, 3.74, 12.094], [-6.494, 1.828, 13.422], [-4.848, 4.71, 13.431], [-3.21, 7.44, 13.412], [-9.676, 1.874, 13.418], [-4.812, -0.927, 13.442], [-3.178, 1.846, 13.429], [-1.634, 4.677, 13.444], [-8.055, -0.917, 13.475], [-6.443, 7.433, 13.479], [-1.621, -0.935, 13.411], [-8.081, -6.512, 13.477], [-6.448, -3.718, 13.387], [-8.071, 4.636, 13.453], [-8.074, 0.93, 14.068], [-6.465, 3.712, 14.037], [-4.829, 6.529, 14.072], [-3.222, 9.314, 13.999], [-6.436, -1.872, 14.052], [-4.821, 0.928, 14.033], [-3.234, 3.74, 14.041], [-9.662, -1.846, 14.097], [-4.848, -4.658, 14.063], [-3.209, -1.882, 14.092], [-1.605, 0.924, 14.07], [-8.059, -4.638, 14.051], [-9.698, 3.733, 14.107], [-9.725, 0.056, 14.752], [-8.07, 2.747, 14.829], [-6.505, 5.549, 14.842], [-4.757, 8.391, 14.735], [-8.018, -2.836, 14.749], [-6.39, -0.028, 14.819], [-4.848, 2.792, 14.55], [-3.259, 5.623, 14.839], [-6.444, -5.507, 14.758], [-4.893, -2.814, 14.763], [-3.179, 0.012, 14.824], [-1.616, 2.866, 14.831], [-8.096, -8.442, 14.748], [-14.799, 10.448, 17.373], [-10.798, 14.739, 17.433], [-13.26, 4.787, 17.419], [-9.331, 9.092, 17.345], [-16.729, 8.352, 17.409], [-12.789, 12.582, 17.379], [-15.283, 2.709, 17.447], [-11.13, 6.825, 17.336], [-13.91, 7.645, 17.433], [-10.0, 11.954, 17.431], [-12.418, 2.063, 17.386], [-8.276, 6.385, 17.334], [-14.404, 0.016, 17.26], [-10.362, 4.135, 17.248], [-16.002, 5.577, 17.389], [-12.034, 9.792, 17.263], [-14.004, 1.596, 19.653], [-9.918, 5.777, 19.616], [-15.59, 7.186, 19.662], [-11.609, 11.371, 19.643], [-7.966, 7.96, 19.611], [-11.953, 3.696, 19.636], [-9.563, 13.528, 19.664], [-13.589, 9.306, 19.643], [-13.203, -1.149, 19.634], [-9.174, 3.021, 19.646], [-14.837, 4.393, 19.664], [-10.833, 8.556, 19.617], [-8.832, 10.684, 19.572], [-12.752, 6.445, 19.56], [-7.12, 5.176, 19.558], [-11.177, 0.915, 19.547], [-14.811, -1.649, 21.88], [-10.778, 2.542, 21.88], [-16.424, 3.938, 21.88], [-12.391, 8.129, 21.88], [-12.795, 0.446, 21.88], [-8.762, 4.637, 21.88], [-14.407, 6.034, 21.88], [-10.375, 10.224, 21.88], [-15.617, 1.145, 21.88], [-11.585, 5.335, 21.88], [-17.23, 6.732, 21.88], [-13.198, 10.922, 21.88], [-15.214, 8.827, 21.88], [-11.182, 13.018, 21.88], [-13.601, 3.24, 21.88], [-9.569, 7.43, 21.88], [-14.811, 10.457, 24.195], [-10.778, 14.647, 24.195], [-13.198, 4.869, 24.195], [-9.166, 9.06, 24.195], [-16.827, 8.361, 24.195], [-12.794, 12.552, 24.195], [-15.214, 2.774, 24.195], [-11.182, 6.965, 24.195], [-14.004, 7.663, 24.195], [-9.972, 11.853, 24.195], [-12.391, 2.076, 24.195], [-8.359, 6.266, 24.195], [-14.407, -0.019, 24.195], [-10.375, 4.171, 24.195], [-16.02, 5.568, 24.195], [-11.988, 9.758, 24.195]]}, "structure_relaxed_by_DFT": {"cell_angstrom": [[-3.226, 11.174, 0.0], [-8.064, -8.381, 0.0], [0.0, 0.0, 29.695]], "elements": ["Li", "Li", "Li", "Li", "Li", "Li", "Li", "Li", "Li", "Li", "Li", "Li", "Li", "O", "O", "O", "O", "O", "O", "O", "O", "O", "O", "O", "O", "O", "Li", "Li", "Li", "Li", "Li", "Li", "Li", "Li", "Li", "Li", "Li", "Li", "Li", "Li", "Li", "Li", "Li", "Li", "Li", "Li", "Li", "Li", "Li", "Li", "Li", "Li", "O", "O", "O", "O", "O", "O", "O", "O", "O", "O", "O", "O", "O", "Li", "Li", "Li", "Li", "Li", "Li", "Li", "Li", "Li", "Li", "Li", "Li", "Li", "Li", "Li", "Li", "Li", "Li", "Li", "Li", "Li", "Li", "Li", "Li", "Li", "Li", "O", "O", "O", "O", "O", "O", "O", "O", "O", "O", "O", "O", "O", "Li", "Li", "Li", "Li", "Li", "Li", "Li", "Li", "Li", "Li", "Li", "Li", "Li", "Li", "Li", "Li", "Li", "Li", "Li", "Li", "Li", "Li", "Li", "Li", "Li", "Li", "O", "O", "O", "O", "O", "O", "O", "O", "O", "O", "O", "O", "O", "Li", "Li", "Li", "Li", "Li", "Li", "Li", "Li", "Li", "Li", "Li", "Li", "Li", "Pt", "Pt", "Pt", "Pt", "Pt", "Pt", "Pt", "Pt", "Pt", "Pt", "Pt", "Pt", "Sn", "Sn", "Sn", "Sn", "Pt", "Pt", "Pt", "Pt", "Pt", "Pt", "Pt", "Pt", "Pt", "Pt", "Pt", "Pt", "Sn", "Sn", "Sn", "Sn", "Pt", "Pt", "Pt", "Pt", "Pt", "Pt", "Pt", "Pt", "Pt", "Pt", "Pt", "Pt", "Sn", "Sn", "Sn", "Sn", "Pt", "Pt", "Pt", "Pt", "Pt", "Pt", "Pt", "Pt", "Pt", "Pt", "Pt", "Pt", "Sn", "Sn", "Sn", "Sn"], "positions_angstrom": [[-6.456, 1.859, 5.5], [-4.844, 4.652, 5.5], [-3.231, 7.446, 5.5], [-9.682, 1.859, 5.5], [-4.844, -0.935, 5.5], [-3.231, 1.859, 5.5], [-1.618, 4.652, 5.5], [-8.069, -0.935, 5.5], [-6.456, 7.446, 5.5], [-1.618, -0.935, 5.5], [-8.069, -6.522, 5.5], [-6.456, -3.728, 5.5], [-8.069, 4.652, 5.5], [-8.068, 0.928, 6.133], [-6.455, 3.721, 6.133], [-4.842, 6.515, 6.133], [-3.229, 9.308, 6.133], [-6.455, -1.866, 6.133], [-4.842, 0.928, 6.133], [-3.229, 3.721, 6.133], [-9.681, -1.866, 6.133], [-4.842, -4.659, 6.133], [-3.229, -1.866, 6.133], [-1.616, 0.928, 6.133], [-8.068, -4.659, 6.133], [-9.681, 3.721, 6.133], [-9.682, -0.002, 6.797], [-8.069, 2.791, 6.797], [-6.456, 5.585, 6.797], [-4.843, 8.378, 6.797], [-8.069, -2.796, 6.797], [-6.456, -0.002, 6.797], [-4.843, 2.791, 6.797], [-3.23, 5.585, 6.797], [-6.456, -5.589, 6.797], [-4.843, -2.796, 6.797], [-3.23, -0.002, 6.797], [-1.618, 2.791, 6.797], [-0.005, -0.002, 6.797], [-8.065, 0.929, 8.118], [-6.452, 3.723, 8.118], [-4.839, 6.516, 8.118], [-3.226, 9.31, 8.118], [-6.452, -1.864, 8.118], [-4.839, 0.929, 8.118], [-3.226, 3.723, 8.118], [-9.677, -1.864, 8.118], [-4.839, -4.658, 8.118], [-3.226, -1.864, 8.118], [-1.613, 0.929, 8.118], [-8.065, -4.658, 8.118], [-9.677, 3.723, 8.118], [-9.675, 0.0, 8.782], [-8.062, 2.794, 8.782], [-6.45, 5.588, 8.782], [-4.837, 8.381, 8.782], [-8.062, -2.793, 8.782], [-6.45, 0.0, 8.782], [-4.837, 2.794, 8.782], [-3.224, 5.588, 8.782], [-6.45, -5.587, 8.782], [-4.837, -2.793, 8.782], [-3.224, 0.0, 8.782], [-1.611, 2.794, 8.782], [-11.288, 2.794, 8.782], [-6.452, 1.862, 9.442], [-4.839, 4.656, 9.442], [-3.226, 7.45, 9.442], [-9.677, 1.862, 9.442], [-4.839, -0.931, 9.442], [-3.226, 1.862, 9.442], [-1.613, 4.656, 9.442], [-8.064, -0.931, 9.442], [-6.451, 7.45, 9.442], [-1.613, -0.931, 9.442], [-8.064, -6.518, 9.442], [-6.452, -3.725, 9.442], [-8.064, 4.656, 9.442], [-9.679, -0.007, 10.755], [-8.045, 2.78, 10.752], [-6.45, 5.586, 10.758], [-4.841, 8.377, 10.748], [-8.066, -2.793, 10.759], [-6.454, 0.009, 10.75], [-4.84, 2.798, 10.754], [-3.222, 5.59, 10.758], [-6.459, -5.548, 10.757], [-4.848, -2.798, 10.751], [-3.222, -0.002, 10.752], [-1.62, 2.8, 10.764], [-0.032, -0.013, 10.75], [-6.459, 1.858, 11.4], [-4.85, 4.661, 11.409], [-3.217, 7.444, 11.407], [-9.681, 1.898, 11.44], [-4.84, -0.938, 11.416], [-3.217, 1.866, 11.405], [-1.608, 4.662, 11.433], [-8.067, -0.924, 11.426], [-6.459, 7.441, 11.413], [-1.627, -0.936, 11.396], [-8.051, -6.518, 11.459], [-6.459, -3.715, 11.421], [-8.099, 4.646, 11.451], [-8.087, 0.925, 12.075], [-6.464, 3.724, 12.08], [-4.843, 6.526, 12.063], [-3.227, 9.308, 12.055], [-6.456, -1.824, 12.065], [-4.825, 0.928, 12.055], [-3.235, 3.733, 12.076], [-9.655, -1.857, 12.083], [-4.83, -4.666, 12.081], [-3.252, -1.894, 12.057], [-1.604, 0.94, 12.079], [-8.084, -4.656, 12.101], [-9.696, 3.74, 11.927], [-6.474, 1.816, 13.35], [-4.852, 4.7, 13.396], [-3.215, 7.431, 13.382], [-9.69, 1.856, 13.46], [-4.816, -0.923, 13.418], [-3.202, 1.853, 13.391], [-1.651, 4.691, 13.446], [-8.067, -0.905, 13.465], [-6.442, 7.43, 13.435], [-1.673, -0.964, 13.332], [-8.109, -6.499, 13.549], [-6.441, -3.665, 13.352], [-8.061, 4.652, 13.501], [-8.079, 0.943, 14.042], [-6.483, 3.697, 14.011], [-4.842, 6.52, 14.037], [-3.245, 9.309, 13.944], [-6.436, -1.862, 14.072], [-4.832, 0.936, 13.991], [-3.254, 3.741, 14.02], [-9.661, -1.837, 14.106], [-4.85, -4.646, 14.033], [-3.218, -1.893, 14.075], [-1.634, 0.919, 14.031], [-8.066, -4.618, 14.09], [-9.806, 3.79, 14.569], [-9.76, 0.047, 14.757], [-7.875, 2.634, 14.902], [-6.464, 5.563, 14.822], [-4.757, 8.373, 14.696], [-8.033, -2.813, 14.764], [-6.383, -0.011, 14.791], [-4.868, 2.792, 14.536], [-3.286, 5.616, 14.822], [-6.423, -5.29, 14.803], [-4.85, -2.798, 14.75], [-3.208, 0.021, 14.774], [-1.689, 2.875, 14.825], [-8.312, -8.567, 14.752], [-14.843, 10.507, 17.345], [-10.738, 14.753, 17.387], [-13.239, 4.795, 17.375], [-9.42, 9.059, 17.212], [-16.65, 8.255, 17.364], [-12.697, 12.489, 17.347], [-15.227, 2.606, 17.4], [-10.967, 6.494, 17.164], [-13.761, 7.648, 17.395], [-9.846, 11.961, 17.386], [-12.214, 2.188, 17.344], [-8.114, 6.385, 17.261], [-14.315, 0.041, 17.223], [-10.107, 3.945, 16.67], [-15.908, 5.552, 17.339], [-12.04, 9.8, 17.224], [-13.88, 1.589, 19.579], [-9.859, 5.776, 19.527], [-15.482, 7.178, 19.599], [-11.496, 11.354, 19.577], [-7.961, 8.011, 19.511], [-11.899, 3.736, 19.588], [-9.526, 13.553, 19.611], [-13.563, 9.338, 19.578], [-13.196, -1.199, 19.565], [-9.136, 3.02, 19.567], [-14.802, 4.334, 19.601], [-10.814, 8.489, 19.517], [-8.774, 10.652, 19.534], [-12.674, 6.429, 19.514], [-7.102, 5.17, 19.536], [-11.108, 0.931, 19.529], [-14.755, -1.644, 21.806], [-10.722, 2.547, 21.806], [-16.368, 3.944, 21.806], [-12.335, 8.134, 21.806], [-12.738, 0.452, 21.806], [-8.706, 4.642, 21.806], [-14.351, 6.039, 21.806], [-10.319, 10.229, 21.806], [-15.561, 1.15, 21.806], [-11.529, 5.34, 21.806], [-17.174, 6.737, 21.806], [-13.142, 10.928, 21.806], [-15.158, 8.832, 21.806], [-11.126, 13.023, 21.806], [-13.545, 3.245, 21.806], [-9.513, 7.436, 21.806], [-14.755, 10.462, 24.121], [-10.722, 14.652, 24.121], [-13.142, 4.875, 24.121], [-9.11, 9.065, 24.121], [-16.771, 8.367, 24.121], [-12.738, 12.557, 24.121], [-15.158, 2.78, 24.121], [-11.126, 6.97, 24.121], [-13.948, 7.668, 24.121], [-9.916, 11.859, 24.121], [-12.335, 2.081, 24.121], [-8.303, 6.272, 24.121], [-14.351, -0.014, 24.121], [-10.319, 4.176, 24.121], [-15.964, 5.573, 24.121], [-11.932, 9.764, 24.121]]}, "notes_on_the_results": {"warnings": ["The ceramic's top, from which the height is taken, is at its highest Li, and 0.21 Å above the bare face's. Of the atoms in its outer 1 Å, 6 of 13 Li have risen by 0.11 to 0.22 Å, 1 of 13 O has risen by 0.50 Å, 1 of 13 Li has sunk by 0.15 Å and 1 of 13 O has sunk by 0.12 Å. The rest have kept their heights within 0.1 Å."]}, "run_times": ["search of a film's placings with PET-MAD (220 atoms): 124 s on 16 vCPUs (AMD EPYC).", "r²SCAN+rVV10 relaxation of a slab, 5 runs (64 to 220 atoms): 86 to 2,188 s each on 16 vCPUs (AMD EPYC, Intel Xeon).", "r²SCAN+rVV10 levels of a slab (220 atoms): 221 s on 16 vCPUs (AMD EPYC)."]}